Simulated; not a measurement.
{"formula": "Ag2SnTe2", "space_group": "C2/c", "property": "effective masses", "method": {"name": "r²SCAN+rVV10 without spin–orbit coupling or phonons, as the bare bands' conductivity masses, averaged over each edge's carriers at 300 K", "program": "The DFT code and BoltzTraP2 26.3.1", "known_error": "In our tests against HSE06 with spin–orbit coupling, r²SCAN's mean masses were 8% off for the electrons of 12 semiconductors and 13% off for the holes of nine, which were mostly too light."}, "notes": ["A carrier's mass is the harmonic mean over directions.", "The distance to the next band is the least at one k-point, among the states within 0.1 eV of the edge.", "Spin–orbit coupling on its heavy atoms can change the masses markedly.", "Coordinates of k are in the reciprocal axes of the conventional cell.", "The remaining notes are on the crystal's structure and ground state.", "r²SCAN+rVV10 puts Cu's and Ag's filled d levels too high, so such a compound's gap is typically 0.6 to 1.1 eV too narrow, and can close."], "values": {"electron_mass_mₑ": 0.22, "electron_masses_by_direction_mₑ": {"normal to the bc plane": 0.12, "along b": 0.34, "along c": 0.45}, "electron_density_of_states_mass_mₑ": 0.48, "effective_density_of_conduction_states_at_300_K_per_cm3": 8.3e+18, "conduction_bottom_at": "near k = (0.93, 0, −0.37)", "distance_to_the_next_conduction_band_eV": 0.19, "hole_mass_mₑ": 0.15, "hole_masses_by_direction_mₑ": {"at 7° from c": 0.06, "along b": 0.66, "at 7° from the normal to the bc plane": 0.78}, "hole_density_of_states_mass_mₑ": 0.48, "effective_density_of_valence_states_at_300_K_per_cm3": 8.4e+18, "valence_top_at": "near k = (0.16, 0, −0.56)", "distance_to_the_next_valence_band_eV": 0.24}, "structure": {"cell": {"a": 8.998, "b": 13.296, "c": 6.329, "beta": 131.1}, "sites": [["Ag", "8f", 0.1679, 0.037, 0.0572], ["Sn", "4e", 0, 0.3907, 0.25], ["Te", "4e", 0, 0.1448, 0.25], ["Te", "4e", 0, 0.6374, 0.25]], "relaxed_in": "r²SCAN+rVV10", "starting_structure": "a calculated one from the Alexandria database"}, "ground_state": {"method": "r²SCAN+rVV10", "program": "dft", "energy_above_hull_meV_per_atom": 102, "magnetic_order": "none"}, "run_times": {"this_property": ["r²SCAN+rVV10 single point with band energies, 6 runs (10 atoms, 75 k-points): from 11 s (bands at 65 k-points) to 27 s (bands at 274 k-points) on 16 vCPUs (AMD EPYC), summing to 2.0 min.", "r²SCAN+rVV10 single point with band energies (10 atoms, 75 k-points, bands at 1 k-point): 13 s on 4 vCPUs (AMD EPYC).", "BoltzTraP2, band interpolation and Boltzmann transport (10 atoms, 4 bands, 710 irreducible k-points): 33 s on 4 vCPUs (AMD EPYC).", "Together these used 35 vCPU-minutes."]}}